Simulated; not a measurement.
{"formula": "Y2Ti2O7", "space_group": "Fd-3m", "property": "the optical frequencies, with the atoms that move in each", "method": {"name": "lattice dynamics at Γ, starting from the crystal as relaxed in revTPSS", "program": "VASP 6.6.1", "run_in": "revTPSS", "as_run": ["VASP calculated the vibrations at Γ from displacements in revTPSS, for the relaxed crystal."], "in_general": "The harmonic frequencies at the zone centre of the primitive cell are calculated in the ground state's own method and magnetic order, for a metal or an insulator. They leave out the longitudinal shift, anharmonicity and the rest of the zone, so they can't show that a crystal is stable. Against 15 or more crystals' measurements, r²SCAN's and HSE06's highest frequency was typically 2 or 3% off, more if soft. Our DFT code gives the force constants, or VASP the forces on displaced atoms, from which our own scripts take them. The scripts impose the crystal's symmetry and the acoustic sum rule, and find the modes."}, "notes": ["VASP calculated the vibrations at Γ from displacements in revTPSS, for the relaxed crystal."], "values": {"lowest_optical_vibration_at_Γ_in_cm⁻¹": 44, "highest_vibration_at_Γ_without_the_longitudinal_shift_in_cm⁻¹": 767}, "structure": {"origin_choice": 2, "cell": {"a": 10.117}, "sites": [["Y", "16c", 0, 0, 0], ["Ti", "16d", 0.5, 0.5, 0.5], ["O", "8a", 0.125, 0.125, 0.125], ["O", "48f", 0.4199, 0.125, 0.125]], "relaxed_in": "revTPSS", "starting_structure": "a measured one from the Crystallography Open Database"}, "notes_on_the_results": {"notes": ["Optical vibrations at Γ in cm⁻¹, each with the element that has the largest share of its kinetic energy: 44 (×3, 75% Y), 64 (×3, 78% Ti), 67 (×3, 75% Ti), 99 (×2, 93% Y), 133 (×3, 61% Y), 178 (×2, 79% O), 185 (×3, 59% O), 240 (×3, 76% O), 259 (×3, 100% O), 289 (×3, 100% O), 293 (50% O), 302 (×3, 100% O), 320 (×2, 100% O), 367 (×3, 60% Ti), 390 (83% Ti), 398 (50% O), 431 (×3, 100% O), 437 (×3, 86% O), 476 (×2, 73% Ti), 494 (100% O), 530 (×3, 71% O), 538 (×3, 100% O), 556 (×3, 100% O), 578 (×3, 100% O), 767 (×3, 100% O). In a polar crystal these are the transverse frequencies.", "Each element's frequency in cm⁻¹, if one of its atoms moved in every primitive cell, all in step, with the other atoms held, as a root mean square over sites and directions: Y 183, Ti 289 and O 437. The root mean square of all the frequencies at Γ, with the three acoustic ones as zero, is 378 cm⁻¹."]}, "run_times": {"this_calculation": ["VASP, revTPSS forces in one displaced cell for Γ phonons, 6 runs (22 atoms, 4×4×4 k-mesh): 4.5 to 7.9 min each on 16 vCPUs, summing to 35 min."]}}